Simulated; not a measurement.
{"formula": "Zn2TeSe", "space_group": "Cm", "property": "point defect", "of": {"defect": "N on Te's site", "site": ["Te", "2a", 0.4301, 0, 0.8009]}, "method": {"name": "HSE06 supercell at one k-point, with the atoms held where r²SCAN+rVV10 left them after a search in PBEsol, and corrected for its size", "program": "VASP 6.6.1, with our DFT code for the band gap and the permittivities, and pydefect 0.10.1 for the correction", "known_error": "Only two deep acceptors' levels were checked, which were 0.06 and 0.13 eV deeper than measured."}, "notes": ["Only the nearest neighbours are listed, so longer bonds may be left out.", "A shallow level's depth isn't the hybrid's own, since the model takes its mass and permittivity from the study in r²SCAN.", "The remaining notes are on the crystal's structure and ground state.", "The gap in r²SCAN+rVV10 is typically 20 to 30% too narrow, by our tests.", "With spin–orbit coupling a gap in r²SCAN+rVV10 is usually too narrow, so it needn't be nearer the real one than the gap without."], "caution": "Some of these results are doubtful; see the notes after them.", "values": {"host_band_gap_eV": 2.1, "stable_charges": [0, -1], "transition_levels": [{"charges": "0/-1", "above_valence_band_eV": 0.05, "below_conduction_band_eV": 2.05, "kind": "shallow acceptor"}]}, "structure": {"cell": {"a": 13.736, "b": 4.154, "c": 7.17, "beta": 100.22}, "sites": [["Zn", "2a", 0, 0, 0], ["Zn", "2a", 0.2363, 0, 0.7482], ["Zn", "2a", 0.4827, 0, 0.4668], ["Zn", "2a", 0.7463, 0, 0.2215], ["Te", "2a", 0.4301, 0, 0.8009], ["Te", "2a", 0.6761, 0, 0.54], ["Se", "2a", 0.1819, 0, 0.0543], ["Se", "2a", 0.9276, 0, 0.2906]], "relaxed_in": "r²SCAN+rVV10", "starting_structure": "a calculated one from the Alexandria database"}, "ground_state": {"method": "r²SCAN+rVV10", "program": "our DFT code", "energy_above_hull_meV_per_atom": 18, "magnetic_order": "none"}, "notes_on_the_results": {"notes": ["Charges from +1 to −1 were calculated, in a supercell of 48 atoms whose images lie 11.0 Å apart. There, at one mean-value k-point, away from Γ, VASP relaxed nine defect structures with PBEsol, and then, with r²SCAN+rVV10, the best at each charge that the defect held. A relaxation stops, often at its first step in the second functional, once it is predicted to gain under 4 meV more in the first or 8 meV in the second, and that gain is counted. One that runs out of steps may have up to 50 meV left. The size correction (after Kumagai and Oba) uses a static permittivity of 9.9 to 10.1 by axis. Of two sites it is on the one that is lowest at a charge of −1, by 0.01 eV in PBEsol. Its other charges were started only there, and on another site its levels may differ.", "VASP then ran HSE06 on two of the defect's structures and on the perfect cell, with the atoms held. Those are the states that were stable in r²SCAN or might become so, and the hybrid hasn't tested any other charge. The valence-band top is the perfect cell's highest level, moved by r²SCAN's step from its k-point to the true top, and the gap of 2.1 eV is HSE06's by our DFT code. These values leave out spin–orbit coupling, which narrows the ground state's gap by 0.17 eV.", "As the Fermi level rises through the gap, the defect's charge goes from 0 to −1. (0/−1) is shallow: no deeper state of its hole was found, and a hydrogen-like model with a calculated band mass of 0.36 free-electron masses binds it by roughly 0.049 eV. No positive state was found to be stable in the gap.", "Counting from the valence-band top, the study from r²SCAN+rVV10's energies, in the same gap, has (0/−1) shallow, about 0.049 eV from the valence-band top by a hydrogen-like model.", "At a charge of −1, it has 4 Zn at 1.98 Å, where Te had 4 Zn at 2.61 Å.", "In HSE06 some of the charge is in a band at a charge of 0, so that state is left out.", "These further numbers aren't settled. A state at a charge of 0 isn't counted, since some of the charge is in a band. If it is counted, then by HSE06's own states, at 0 and −1, (0/−1) lies 0.04 eV above the valence-band top. The energy of so spread a hole depends on the cell. At its one k-point, the perfect crystal's highest filled level lies 0.22 eV below the valence-band top, and the hole gains up to 0.11 eV by exchange with itself.", "Another form of this crystal is 4 meV per atom lower, so this one may be unstable to a distortion that this supercell can't hold."]}, "run_times": {"this_property": ["Our DFT code, r²SCAN single point, 2 runs (8 atoms): 9 s (60 k-points) and 20 s (192 k-points) on 4 vCPUs (AMD EPYC).", "Our DFT code, r²SCAN single point with band energies, 4 runs (8 atoms): from 11 s (60 k-points, bands at 15 k-points) to 27 s (60 k-points, bands at 108 k-points) on 4 vCPUs (AMD EPYC), summing to 63 s.", "Our DFT code, HSE06 single point with band energies (8 atoms, 64 k-points, bands at 1 k-point): 72 s on 16 vCPUs (AMD EPYC).", "Our DFT code, r²SCAN DFPT Γ-point phonons, permittivity and Born charges with their ground state (8 atoms, 80 k-points, 480-point k-mesh for the density and further k-points of its own for the field's response): 2.2 min on 16 vCPUs (AMD EPYC).", "pydefect, finite-size charge corrections, 9 runs: 2 to 3 s each on 4 vCPUs, summing to 21 s.", "Its runs, timed or not, include those on the perfect crystal, and the semilocal search for the defect's structures."]}}